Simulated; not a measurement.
{"formula": "Ca2VO3(AsO4)", "space_group": "Cm", "property": "electronic permittivity and Born charges", "method": {"name": "HSE06 perturbation theory, with the ions held, on the structure from r²SCAN", "program": "dft", "known_error": "In our tests of HSE06 on 19 crystals without moments, the electronic permittivity was typically 2% from the measured one, and at worst 35% too low."}, "notes": ["The indices and the reflectance, at normal incidence, hold well below the gap and above the vibrations, and the polarisability is by Clausius and Mossotti's relation. A single permittivity is a mean over directions, and the single index and the reflectance follow from the mean electronic permittivity. The principal indices are listed lowest first, and the birefringence is their spread.", "Tensors have x along a and y in the plane of a and b, and a Born tensor is that of the atom at its site's listed position, with a row for each direction of the field. An element's sites are numbered in the structure's order.", "The structure's stability wasn't tested in HSE06.", "The remaining notes are on the crystal's structure and ground state.", "In our tests on thirteen oxides of pentavalent V, the gap in r²SCAN was from 13% narrower than the measured one to 30% wider, and more often wider."], "structure": {"cell": {"a": 7.16, "b": 9.282, "c": 4.926, "beta": 101.98}, "sites": [["Ca", "4b", 0, 0.1941, 0], ["V", "2a", 0.281, 0, 0.5876], ["As", "2a", 0.731, 0, 0.408], ["O", "2a", 0.1169, 0, 0.2874], ["O", "2a", 0.5083, 0, 0.4936], ["O", "2a", 0.8846, 0, 0.713], ["O", "4b", 0.2392, 0.3496, 0.2229], ["O", "4b", 0.2633, 0.1491, 0.777]], "relaxed_in": "r²SCAN", "starting_structure": "a calculated one from the Open Quantum Materials Database"}, "values": {"electronic_permittivity": 3.02, "refractive_index": 1.74, "principal_refractive_indices": [1.721, 1.732, 1.759], "birefringence": 0.038, "reflectance_below_the_gap": 0.073, "electronic_polarisability_Å3_per_formula_unit": 15.4, "electronic_permittivity_tensor": [[3.09, 0, 0.02], [0, 2.96, 0], [0.02, 0, 3.0]], "born_charges_e": [{"site": "Ca", "mean": 2.61, "tensor": [[2.5, -0.08, 0.11], [-0.23, 2.66, -0.03], [0.1, -0.18, 2.65]]}, {"site": "V", "mean": 3.96, "tensor": [[4.25, 0, -0.08], [0, 3.68, 0], [-0.07, 0, 3.93]]}, {"site": "As", "mean": 3.93, "tensor": [[4.92, 0, -0.27], [0, 3.43, 0], [-0.14, 0, 3.46]]}, {"site": "O1", "mean": -1.9, "tensor": [[-1.73, 0, -1.15], [0, -1.03, 0], [-1.11, 0, -2.93]]}, {"site": "O2", "mean": -2.21, "tensor": [[-4.69, 0, 1.01], [0, -0.85, 0], [0.97, 0, -1.09]]}, {"site": "O3", "mean": -1.78, "tensor": [[-1.76, 0, -0.64], [0, -1.48, 0], [-0.41, 0, -2.11]]}, {"site": "O4", "mean": -1.77, "tensor": [[-1.7, 0.13, 0.19], [-0.03, -2.01, -0.57], [0.04, -0.62, -1.61]]}, {"site": "O5", "mean": -1.83, "tensor": [[-1.3, 0.22, 0.27], [0.17, -2.52, -1.25], [0.25, -1.28, -1.67]]}]}, "ground_state": {"method": "r²SCAN", "program": "dft", "energy_above_hull_meV_per_atom": 0, "magnetic_order": "none"}, "run_times": {"this_property": ["HSE06 single point (11 atoms, 16 k-points): 14 s on 16 vCPUs (AMD EPYC).", "HSE06 DFPT permittivity and Born charges with their ground state (11 atoms, 16 k-points, further k-points of its own for the field's response): 34 s on 16 vCPUs (AMD EPYC).", "Together these used 13 vCPU-minutes."]}}